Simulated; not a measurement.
{"formula": "Pd2PtAu3", "space_group": "P-1", "property": "Mössbauer parameters", "of": {"nucleus": "197Au"}, "method": {"name": "r²SCAN", "program": "dft", "known_error": "Those of linear gold(I) were 11 to 38% too small, and those of square-planar gold(III) up to 1.9 mm/s off, most of all where the measured one is near zero."}, "notes": ["Spin–orbit coupling is left out, which can move the gradients at and beside Pt and Au. In our tests it moved some heavy elements' by next to nothing, and Bi's in Bi₂Se₃ by over half."], "caution": "Some of these results are doubtful; see the notes after them.", "structure": {"cell": {"a": 4.898, "b": 6.365, "c": 6.992, "alpha": 68.2, "beta": 90.06, "gamma": 75.27}, "sites": [["Pd", "2i", 0.1212, 0.3781, 0.3726], ["Pd", "2i", 0.3721, 0.1335, 0.1236], ["Pt", "2i", 0.2077, 0.617, 0.9608], ["Au", "2i", 0.0459, 0.1209, 0.7941], ["Au", "2i", 0.2939, 0.8743, 0.5436], ["Au", "2i", 0.4605, 0.3711, 0.7111]], "relaxed_in": "r²SCAN", "starting_structure": "a calculated one from the Alexandria database"}, "values": {"sites": {"Au1": {"isomer_shift_mm_per_s": null, "quadrupole_splitting_mm_per_s": -0.18, "Vzz_1e21_V_per_m2": -1.67, "asymmetry": 0.4, "Vzz_axis": "at 74° to its shortest bond (to Au)"}, "Au2": {"isomer_shift_mm_per_s": null, "quadrupole_splitting_mm_per_s": 0.19, "Vzz_1e21_V_per_m2": 1.66, "asymmetry": 0.58, "Vzz_axis": "at 69° to its shortest bond (to Au)"}, "Au3": {"isomer_shift_mm_per_s": null, "quadrupole_splitting_mm_per_s": 0.19, "Vzz_1e21_V_per_m2": 1.69, "asymmetry": 0.63, "Vzz_axis": "at 45° to its shortest bond (to Pd)"}}}, "ground_state": {"method": "r²SCAN", "program": "dft", "energy_above_hull_meV_per_atom": 32, "magnetic_order": "none"}, "notes_on_the_results": {"notes": ["The parameters are for atoms at rest. Velocities are for the γ ray of 77.3 keV. The splitting has the sign of eQVzz, for the ground level's tabulated quadrupole moment Q of +547 mb (Stone, IAEA, INDC(NDS)-0833, 2021). A site's number counts its element's sites in the structure's order.", "At Au1 the isomer shift comes out as −0.13 mm/s.", "At Au1, a coarser mesh of k-points changes the quadrupole splitting by 0.02 mm/s.", "At Au2 the isomer shift comes out as −0.34 mm/s.", "At Au2, a coarser mesh of k-points changes the quadrupole splitting by 0.02 mm/s.", "At Au3 the isomer shift comes out as −0.15 mm/s.", "At Au3, a coarser mesh of k-points changes the quadrupole splitting by 0.04 mm/s.", "By Löwdin's projections in the DFT code, Au1's d orbitals hold 9.73 electrons, and dxy + dx²−y² − (dxz + dyz)/2 − dz² is +0.01, with z along the axis of Vzz; Au2's d orbitals hold 9.75 electrons, and dxy + dx²−y² − (dxz + dyz)/2 − dz² is 0.00, with z along the axis of Vzz; Au3's d orbitals hold 9.73 electrons, and dxy + dx²−y² − (dxz + dyz)/2 − dz² is −0.01, with z along the axis of Vzz. These counts move charge from anions to cations, so they compare only between sites with like neighbours, and to about 0.03 electron. A positive imbalance makes Vzz more positive, but uneven p orbitals, which aren't counted, often outweigh it.", "The isomer shift is against a source in Pt, from the density at the nucleus by a straight line that is fitted to the measured shifts of 12 sites. It misses those by nearly a fifth of their range, so the shift isn't given as a value."]}, "run_times": {"this_property": ["r²SCAN single point with electric field gradients (12 atoms, 1,053 k-points): 1.9 min on 16 vCPUs (Intel Xeon).", "r²SCAN single point with electric field gradients on a coarser k-mesh as a check (12 atoms, 480 k-points): 48 s on 16 vCPUs (Intel Xeon).", "r²SCAN single point (12 atoms, 480 k-points): 61 s on 16 vCPUs (Intel Xeon).", "Together these used 59 vCPU-minutes."]}}